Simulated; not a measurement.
{"formula": "GdTaO4", "space_group": "P2/c", "property": "lattice thermal conductivity", "of": {"temperature_K": 600}, "method": {"name": "the phonons' Boltzmann equation with three-phonon, four-phonon and isotope scattering but none by spins, and wave-like tunnelling between branches, on forces from r²SCAN", "program": "The DFT code, phono3py 4.13 and FourPhonon 1.3, with our own scripts for the force constants", "known_error": "In our test of r²SCAN near 300 K on 7 crystals with such strongly damped phonons, it was typically a factor of 1.4 from the measured value, and mostly too low. None of those was a metal or a magnet, or held hydrogen."}, "notes": ["The crystal is taken as perfectly ordered, and any mixing of its elements on one kind of site, as in a solid solution, would usually lower the conductivity, and greatly if their masses differ widely.", "The conductivity is a mean over directions, for the perfect lattice as it is at 0 K, whether or not that survives to this temperature.", "The force constants were fitted to the forces in 118 randomly displaced supercells, with Born charges found by perturbation theory with PBEsol, on the crystal as relaxed in that.", "The forces are those of the antiferromagnetic state that was calculated, at 0 K. Heat that the spins carry is left out, and so is their scattering of phonons. That scattering would lower the lattice's part, above all where the spins are disordered. In our test at 300 K, MnF₂, MnO and MnTe, and NiO and Fe₂O₃ with a U, came out at 0.7 to 1.4 times their measured conductivities, but Cr₂O₃ at 3.4 times.", "The strongest bonds set the cubic forces' share, which says little of a loosely held atom.", "The carriers' medians are weighted by the heat that each mode carries, and that of the free path needn't be the product of the other two. These medians follow whichever modes still carry the heat, so more scattering can raise them.", "Branches are counted from the lowest at each wavevector.", "The phonons' mesh has 729 wavevectors, and a listed mode's share of the heat is that of all its equivalent wavevectors together. The modes nearest Γ also stand for the longer waves that the mesh misses, so their shares, and those of the lowest frequencies, depend on the mesh.", "Tunnelling between branches is in the conductivity, and is left out of the shares of the heat and of the medians. Tunnelling isn't calculated again for any figure in grains, with one isotope or without four-phonon scattering.", "The grains' walls are taken to scatter every phonon.", "The heat capacity and the diffusivity too are the vibrations' alone.", "Wavevectors q are in the reciprocal axes of the conventional cell.", "The values leave out spin–orbit coupling.", "The remaining notes are on the crystal's structure and ground state.", "In a wide-gap oxide of Ti, V, Nb, Ta, Mo or W, the gap in r²SCAN is typically 0 to 15% below the measured edge of absorption, by our tests.", "r²SCAN can choose the wrong magnetic order, or give one to a crystal that really has none."], "caution": "Some of these results are doubtful; see the notes after them.", "structure": {"cell": {"a": 5.167, "b": 5.515, "c": 5.356, "beta": 96.67}, "sites": [["Gd", "2e", 0, 0.2342, 0.25], ["Ta", "2f", 0.5, 0.6913, 0.25], ["O", "4g", 0.2535, 0.0877, 0.604], ["O", "4g", 0.2713, 0.437, 0.9921]], "relaxed_in": "r²SCAN", "starting_structure": "a calculated one from the Materials Project"}, "values": {"conductivity_W_per_m_K": 3.7, "conductivity_by_axis_W_per_m_K": {"a": 4.0, "b": 2.8, "c": 4.0}, "principal_conductivities_W_per_m_K": [2.8, 3.7, 4.4], "isotopically_pure_conductivity_W_per_m_K": 3.7, "conductivity_in_100_nm_grains_W_per_m_K": 3.0, "lattice_thermal_diffusivity_mm2_per_s": 1.2, "isochoric_heat_capacity_MJ_per_m3_K": 3.03, "heat_carriers": {"median_free_path_nm": 13, "median_speed_km_per_s": 2.7, "median_lifetime_ps": 4.3, "percent_of_heat_capacity_that_carries_half_the_heat": 1.2}, "frequency_below_which_heat_is_carried_cm-1": {"50%": 66, "90%": 367}, "percent_of_heat_by_frequency_cm-1": {"0 to 100": 69, "100 to 200": 15, "200 to 300": 4, "300 to 400": 4, "400 to 500": 3, "500 to 600": 2, "over 600": 4}, "percent_of_heat_by_branch": {"1": 18, "2": 27, "3": 24, "4": 2, "5": 3, "6": 2, "7 to 36": 24}, "modes_that_carry_the_most_heat": [{"branch": 3, "at": "q = (1/9, 0, 0)", "equivalent_wavevectors": 2, "frequency_cm-1": 43, "speed_km_per_s": 5.8, "lifetime_ps": 28, "percent_of_heat": 4.3}, {"branch": 3, "at": "q = (0, 0, 1/9)", "equivalent_wavevectors": 2, "frequency_cm-1": 41, "speed_km_per_s": 5.8, "lifetime_ps": 27, "percent_of_heat": 3.9}, {"branch": 3, "at": "q = (0, 1/9, 1/9)", "equivalent_wavevectors": 4, "frequency_cm-1": 50, "speed_km_per_s": 5.1, "lifetime_ps": 8.2, "percent_of_heat": 1.6}, {"branch": 2, "at": "q = (1/9, 1/9, 0)", "equivalent_wavevectors": 4, "frequency_cm-1": 30, "speed_km_per_s": 3.0, "lifetime_ps": 24, "percent_of_heat": 1.6}, {"branch": 2, "at": "q = (1/9, 0, −1/9)", "equivalent_wavevectors": 2, "frequency_cm-1": 29, "speed_km_per_s": 2.9, "lifetime_ps": 43, "percent_of_heat": 1.5}, {"branch": 2, "at": "q = (1/9, 0, 1/9)", "equivalent_wavevectors": 2, "frequency_cm-1": 33, "speed_km_per_s": 3.0, "lifetime_ps": 44, "percent_of_heat": 1.5}, {"branch": 3, "at": "q = (0, 1/9, 0)", "equivalent_wavevectors": 2, "frequency_cm-1": 32, "speed_km_per_s": 4.7, "lifetime_ps": 15, "percent_of_heat": 1.4}, {"branch": 2, "at": "q = (0, 1/9, 0)", "equivalent_wavevectors": 2, "frequency_cm-1": 20, "speed_km_per_s": 3.0, "lifetime_ps": 36, "percent_of_heat": 1.4}], "heat_capacity_weighted_anharmonic_linewidth_percent_of_frequency": 4.0, "cubic_forces_at_classical_thermal_displacements_percent_of_harmonic": 20, "four_phonon_percent_of_heat_carrying_phonons_scattering": 8, "tunnelling_percent_of_conductivity": 13}, "ground_state": {"method": "r²SCAN", "program": "dft", "energy_above_hull_meV_per_atom": 0, "magnetic_order": "antiferromagnetic"}, "notes_on_the_results": {"notes": ["The direction of the lowest principal value lies along b.", "The conductivity would be 8% higher without four-phonon scattering, and unchanged in the relaxation-time approximation.", "Our own correction for the longest sound waves, which phono3py's mesh samples poorly, gives 11% of the conductivity.", "At 600 K its phonons are strongly damped. Heat then also shifts their frequencies, which is left out, and can change the value by a third or more.", "A separate calculation of its harmonic spectrum, by frozen waves, found no imaginary mode at its own wavevectors."]}, "run_times": {"this_property": ["Drawing of randomly displaced supercells: 2 s on 4 vCPUs (AMD EPYC).", "r²SCAN single point, 96 runs (spin-polarised): from 11 s (60 atoms, 4 k-points) to 37 s (60 atoms, 12 k-points) on 16 vCPUs, summing to 30 min.", "r²SCAN single point, 26 runs (spin-polarised): from 25 s (36 atoms, 6 k-points) to 39 s (36 atoms, 2×2×2 k-mesh) on 4 vCPUs (AMD EPYC), summing to 13 min.", "PBEsol single point, 2 runs (12 atoms, spin-polarised): 18 s (60 k-points) and 46 s (280 k-points) on 4 vCPUs (AMD EPYC).", "PBEsol relaxation (12 atoms, 60 k-points, spin-polarised, 7 steps): 28 s on 4 vCPUs (AMD EPYC).", "PBEsol single point with band energies, 3 runs (12 atoms, 280 k-points, spin-polarised): from 9 s (bands at 10 k-points) to 24 s (bands at 148 k-points) on 16 vCPUs (AMD EPYC), summing to 49 s.", "PBEsol DFPT permittivity and Born charges with their ground state (12 atoms, 72 k-points, 288-point k-mesh for the field's response in a reduced basis, spin-polarised): 1.8 min on 16 vCPUs (AMD EPYC).", "phono3py and FourPhonon, phonon Boltzmann transport with three-phonon scattering and randomly sampled four-phonon processes, after a fit of force constants to given forces (12 atoms, 729 three-phonon q-points): 5.9 min on 16 vCPUs (AMD EPYC).", "Together these used 11 vCPU-hours."]}}